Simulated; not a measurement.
{"formula": "CaY2AgAu2Al3", "space_group": "Amm2", "property": "relaxed structure and formation energy", "method": {"name": "r²SCAN", "program": "our DFT code", "known_error": "On alloys and other crystals with few anions or none in our tests, it missed measured formation enthalpies by 0.05 eV per atom and volumes by 1.5% on average. Its competing phases and elements may have used any of our builds. Put on one zero, their energies agreed within 0.13 meV per atom in nine of ten, but about one magnetic run in fifty ended in another state."}, "notes": ["A learned potential took the relaxation's first steps, and DFT finished it. No distortion of lower symmetry was looked for, except any that an order of spins or orbitals brings, so the crystal may be unstable against one.", "The values with spin–orbit coupling rest on a further run, with no atom moved. All the others leave it out. In our tests on six compounds, our DFT code and VASP differed by 0.01 eV per atom on average in the coupling's effect on the formation energy.", "The hull is built from a list of measured and predicted phases of these elements, in the same method. Most of those were relaxed by a learned potential and then loosely by DFT, which in a few left the potential's cell as it was.", "In our tests the cohesive energies of 22 transition metals missed by 0.4 eV per atom on average, and a compound carries its elements' errors in proportion.", "The states at the Fermi level are averaged over about 0.1 eV.", "A label such as Al1 counts that element's sites, in the structure's order.", "Our list of phases has no other structure of this formula, so none was compared."], "values": {"formation_energy_eV_per_atom": -0.667, "energy_above_hull_meV_per_atom": 44, "cohesive_energy_eV_per_atom": 4.09, "band_gap_eV": 0.0, "states_at_fermi_level_per_eV_per_atom": 0.53, "unenhanced_sommerfeld_coefficient_mJ_per_K2_per_mol_of_atoms": 1.25, "density_g_per_cm3": 7.01, "volume_Å3_per_atom": 21.06, "magnetic_order": "none", "formation_energy_with_spin_orbit_eV_per_atom": -0.689, "band_gap_with_spin_orbit_eV": 0.0, "states_at_fermi_level_with_spin_orbit_per_eV_per_atom": 0.5, "dimensions_of_bonding": 3, "is_polar": true, "nearest_neighbours_Å": {"Ag–Al": 2.71, "Au–Al": 2.78, "Ca–Ag": 3.0, "Y–Au": 3.01}, "neighbours": {"Ca": "1 Ag at 3.00 Å, 4 Au at 3.03 Å and 6 Al (2 at 3.28 and 4 at 3.37 Å)", "Y": "4 Au (2 at 3.01 and 2 at 3.02 Å), 1 Ag at 3.01 Å and 6 Al (2 at 3.25, 2 at 3.35 and 2 at 3.36 Å)", "Ag": "6 Al at 2.71 Å, 1 Ca at 3.00 Å and 2 Y at 3.01 Å", "Au": "3 Al (1 at 2.78 and 2 at 2.83 Å), 4 Y (2 at 3.01 and 2 at 3.02 Å) and 2 Ca at 3.03 Å", "Al1": "2 Ag at 2.71 Å, 2 Au at 2.83 Å, 2 Al at 2.95 Å, 2 Ca at 3.28 Å and 4 Y at 3.35 Å", "Al2": "2 Ag at 2.71 Å, 2 Au at 2.78 and 2.83 Å, 2 Al at 2.95 and 2.97 Å, 4 Y (2 at 3.25 and 2 at 3.36 Å) and 2 Ca at 3.37 Å"}, "shortest_distances_of_other_pairs_Å": {"Ca–Y": 3.74, "Y–Y": 3.75}, "lowest_mixture_of_other_formulas": [{"formula": "YAuAl", "space_group": "Pnma", "share_of_atoms": 0.5, "formation_energy_eV_per_atom": -0.885, "structure_is_from": "the Materials Project"}, {"formula": "CaAg2", "space_group": "Imma", "share_of_atoms": 0.167, "formation_energy_eV_per_atom": -0.28, "structure_is_from": "the Materials Project"}, {"formula": "YAl2", "space_group": "Fd-3m", "share_of_atoms": 0.167, "formation_energy_eV_per_atom": -0.581, "structure_is_from": "the Materials Project"}, {"formula": "CaAuAl", "space_group": "Pnma", "share_of_atoms": 0.167, "formation_energy_eV_per_atom": -0.752, "structure_is_from": "the Materials Project"}], "energy_above_that_mixture_meV_per_atom": 44}, "structure": {"cell": {"a": 4.216, "b": 12.451, "c": 7.223}, "sites": [["Ca", "2a", 0, 0, 0], ["Y", "4d", 0, 0.2088, 0.3731], ["Ag", "2a", 0, 0, 0.584], ["Au", "4e", 0.5, 0.1678, 0.0836], ["Al", "2b", 0.5, 0, 0.348], ["Al", "4e", 0.5, 0.1191, 0.7004]], "relaxed_in": "r²SCAN", "before_relaxation": {"source": "a calculated one from the Open Quantum Materials Database", "space_group": "Amm2", "cell": {"a": 3.95, "b": 12.967, "c": 7.523}, "sites": [["Ca", "2a", 0, 0, 0], ["Y", "4d", 0, 0.2062, 0.3836], ["Ag", "2a", 0, 0, 0.5903], ["Au", "4e", 0.5, 0.1674, 0.0912], ["Al", "2b", 0.5, 0, 0.3405], ["Al", "4e", 0.5, 0.1262, 0.7147]]}}, "notes_on_the_results": {"notes": ["The formation energy is relative to fcc Ca, hcp Y (ferromagnetic in r²SCAN, unlike the real metal; the moments lower that metal by about 40 meV per Y atom), fcc Ag, fcc Au and fcc Al.", "No lower state came from starting with parallel or opposed spins."]}, "run_times": {"relaxation_and_ground_state": ["The learned potential PET-MAD, first guess at the structure, which DFT may not use (9 atoms): 10 s on 4 vCPUs (AMD EPYC).", "Our DFT code, r²SCAN single point, 8 runs (9 atoms): from 12 s (192 k-points, light settings) to 33 s (448 k-points) on 4 vCPUs (AMD EPYC), summing to 3.0 min.", "Our DFT code, r²SCAN single point, 5 runs (spin-polarised, light settings): from 11 s (9 atoms, 180 k-points) to 24 s (18 atoms, 90 k-points) on 16 vCPUs (AMD EPYC), summing to 96 s.", "Our DFT code, r²SCAN relaxation (9 atoms, 180 k-points, 6 steps): 12 s on 16 vCPUs (AMD EPYC).", "Our DFT code, r²SCAN single point with band energies (9 atoms, 224 k-points, bands at 211 k-points): 14 s on 16 vCPUs (AMD EPYC).", "Our DFT code, r²SCAN single point with density of states (9 atoms, 96 k-points, 768-point k-mesh for the density of states): 27 s on 4 vCPUs (AMD EPYC).", "Our DFT code, r²SCAN+SOC single point with density of states (9 atoms, 96 k-points, 768-point k-mesh for the density of states): 33 s on 16 vCPUs (AMD EPYC).", "Together these used 56 vCPU-minutes."]}}